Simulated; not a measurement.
{"property": "XPS core-level shifts at a defect", "host": "silicon", "formula": "Si", "space_group": "Fd-3m", "defect": "Sb on a site of Si next to an interstitial O", "symbol": "Sb_Si–O_i(+1)", "charge": 1, "series": ["Core-level shifts of O in silicon", "Core-level shifts of Sb in silicon", "Core-level shifts of the host's atoms around a guest on a site of Si next to an interstitial O in silicon"], "method": "Every value is calculated by DFT, and not measured, in the plane-wave PAW program VASP 6.6.1. The cell has 216 sites, on a lattice from r²SCAN in our DFT code, with one mean-value k-point, a cutoff of 410 eV and the PAW files O, Sb_d_GW and Si_GW. The start is the lowest state of this charge in an earlier search of many sites, shapes and spins, in r²SCAN and HSE06. Its relaxation is in the meta-GGA r²SCAN, as a closed shell. That state's bonds, charges and core levels are used to choose at most three atoms, within 5.5 Å of the defect. On that structure, r²SCAN, the screened hybrid HSE06 and the GGA PBEsol give each one's binding energy as the difference of two total energies (ΔSCF), without and with a whole core hole. Its electron leaves the cell, the valence electrons relax, and the atoms and the other core electrons are held. The hole has no spin, and there is no spin–orbit coupling. Such an energy holds a constant of the PAW file, so only its shift is given, from a reference in the same supercell. Our own code aligns each cell with the perfect one by its far atoms' core levels, and takes out the potential of a charged defect's images, as Kumagai and Oba's point charges (Phys. Rev. B 89, 195205) in the crystal's calculated static permittivity. The warm-ups start from neutral atoms' density, which in a charged cell draws a harmless warning from VASP's mixer (BRMIX).", "definitions": "A positive shift is to a higher binding energy. It's that between two peaks of one sample, with one Fermi level, in the limit of few defects. A defect that moves the Fermi level also moves all the peaks together, which isn't counted. A charged defect's own potential is counted, with no screening by free carriers or by a nearby defect of the other sign. The initial-state part is from the Kohn–Sham core level in the ground state, and the screening part is the rest, which is negative where the electrons screen the hole better than at the reference. The final state is the one that an SCF with a closed shell reached, and there are no satellites, widths or intensities. Few atoms lie beside a dilute defect, so a shift doesn't show that its peak could be seen. A small v is a vacancy.", "lab_check": "This method missed its lab check, whose mark was a mean miss of 25%. On 36 shifts of a host's atom with one or two known bonds changed, r²SCAN's mean miss was 0.63 eV, or 56% of the measured shifts' mean size (59% in HSE06 and 52% in PBEsol). Of the 34 that were measured at 0.3 eV or more, it gave 33 the right sign and 1 almost no shift, but it gave the smaller shift of Si–H in silicon the wrong sign. All are lines of O, C, Si, Ge or As, so no metal's line was checked, and none was measured at a lone defect in a bulk crystal. They are of the same bond at a surface, at an interface or in a film, where its strain, screening and charge differ. Our shift was too large in 13 of the 14 where our defect was charged (mostly O–H), and too small in 15 of the 22 where it was neutral. On 6 shifts between two forms of a guest, mostly in heavily doped or implanted samples, r²SCAN's mean miss was 2.55 eV (89%), with every sign right. Most of that miss is from two shifts in SiO₂ between forms of opposite charge, which it made about 2.5 times too large.", "known_error": "In our tests in r²SCAN, a cell about twice as large moved 35 shifts at 16 charged defects by a mean 0.02 eV (1.5% of their mean size) and at most 0.08, and 12 shifts at 6 neutral ones by a mean 0.04 eV (6%) and at most 0.15, at a deep defect in silicon. A cutoff of 600 eV with harder PAW files for the light elements moved 20 shifts by a mean 0.01 eV (0.7%). Like atoms' core levels in the perfect cells differ by up to 0.04 eV, and mostly by under 0.01, so a shift of under 0.1 eV means little. Searching 61 defects again, with three times the random moves, found a lower state at 7 of their 183 stable charges (4%).", "notes": ["With one k-point, atoms that should be alike beside a deep defect in silicon can differ in their places and shifts, and the most shifted of them is the one given. ", "In our tests on a few gas molecules, the frozen core of this PAW file for Si made Si 2p shifts about 10% larger than all-electron ΔSCF's in PySCF with bonds to F or Cl, and about 20% with bonds to O."], "lines": [{"line": "O 1s", "atom": "O1", "which": "the defect's own O", "neighbours_in_r²SCAN": "2 Si at 1.60 to 1.62 Å", "against": "the line of O_i(0) in the same crystal", "shift_eV": {"r²SCAN": 0.44, "HSE06": 0.46, "PBEsol": 0.42}, "agreement_between_methods": "The three methods agree on the sign. They span 0.04 eV, or 9% of their mean size.", "parts_in_r²SCAN_eV": {"initial_state": 0.44, "screening": 0.0}, "alignment_and_images_included_in_r²SCAN_eV": 0.23, "reference_sites_in_r²SCAN": [{"neighbours": "2 Si at 1.61 Å"}]}, {"line": "Sb 3d", "atom": "Sb2", "which": "the defect's own Sb", "neighbours_in_r²SCAN": "4 Si at 2.54 to 2.56 Å and 1 O at 3.26 Å", "against": "the line of Sb_Si(+1) in the same crystal", "shift_eV": {"r²SCAN": -0.11, "HSE06": -0.1, "PBEsol": -0.1}, "agreement_between_methods": "The three methods don't settle the sign, as at least one is within 0.1 eV of zero. They span 0.01 eV, or 10% of their mean size.", "parts_in_r²SCAN_eV": {"initial_state": -0.11, "screening": 0.0}, "alignment_and_images_included_in_r²SCAN_eV": 0.01, "reference_sites_in_r²SCAN": [{"neighbours": "4 Si at 2.56 Å"}]}, {"line": "Si 2p", "atom": "Si3", "which": "the Si whose bonds the defect changes most, or one of several such, which is on or near a site of its own, 1.6 Å from the nearest part of the defect", "neighbours_in_r²SCAN": "1 O at 1.60 Å, 2 Si at 2.31 Å and 1 Sb at 2.55 Å", "against": "the line of Si in the perfect crystal", "shift_eV": {"r²SCAN": 1.19, "HSE06": 1.2, "PBEsol": 1.07}, "agreement_between_methods": "The three methods agree on the sign. They span 0.13 eV, or 11% of their mean size.", "parts_in_r²SCAN_eV": {"initial_state": 0.91, "screening": 0.28}, "alignment_and_images_included_in_r²SCAN_eV": 0.25, "reference_sites_in_r²SCAN": [{"neighbours": "4 Si at 2.36 Å"}]}], "structure_in_r²SCAN": {"shape": "One O lies between the sites, with 2 Si at 1.60 to 1.62 Å. One Sb lies on a 4-fold site of Si, with 4 Si at 2.54 to 2.56 Å and 1 O at 3.26 Å. Those two atoms are 3.26 Å apart. Of the host's other atoms, these have drawn apart: Si–Si from 2.36 to 3.21 Å.", "largest_force_eV_per_Å": 0.01, "triplet_above_the_closed_shell_at_this_structure_and_k_point_eV": 1.09, "nearest_and_most_shifted_atoms": {"columns": "atom, x, y and z (Å from the defect's middle), and initial-state shift (eV; O 1s, Sb 3d and Si 2p) from its own site in the perfect crystal, or for one of the defect's own atoms from its reference", "rows": ["O1 -1.124 1.102 -0.423 +0.44", "Sb2 1.124 -1.102 0.423 -0.11", "Si3 -0.176 0.199 -1.341 +0.91", "Si4 -1.945 1.964 0.676 +0.56", "Si5 2.580 -2.553 -1.063 +0.59", "Si6 2.512 0.459 1.908 +0.68", "Si7 -0.437 -2.488 1.913 +0.67", "Si8 -3.172 3.198 -0.868 +0.02", "Si9 -1.680 -1.165 -2.437 +0.14", "Si10 1.187 1.710 -2.431 +0.14", "Si11 -3.133 0.374 1.900 +0.08", "Si12 -0.346 3.151 1.891 +0.10", "Si13 -4.385 1.708 -2.246 +0.26", "Si14 -3.034 0.343 -3.643 +0.28", "Si15 -1.683 4.412 -2.248 +0.26", "Si16 3.831 -3.807 0.451 +0.28", "Si17 -1.716 -0.990 3.202 +0.35", "Si18 -3.026 -2.374 -0.916 +0.35", "Si19 2.403 3.054 -0.917 +0.35"]}, "references": {"O_i(0)": "One O lies between the sites, with 2 Si at 1.61 Å. Of the host's other atoms, these have drawn apart: Si–Si from 2.36 to 3.21 Å.", "Sb_Si(+1)": "One Sb lies on a 4-fold site of Si, with 4 Si at 2.56 Å."}, "primitive_cell_Å": ["0.0000 2.7221 -2.7221", "-2.7221 -2.7221 0.0000", "0.0000 2.7221 2.7221"], "supercell_matrix": [[-3, -6, -3], [-3, 0, 3], [-3, 0, -3]], "nearest_image_Å": 16.3}, "run_times": ["r²SCAN relaxation in VASP, with core levels and a triplet's single point, 2 runs (216 to 217 atoms): 1,503 to 1,708 s each on 16 vCPUs (AMD EPYC).", "r²SCAN relaxation of the perfect cell in VASP, with core levels and Bader charges (216 atoms): 645 s on 16 vCPUs (AMD EPYC).", "r²SCAN relaxation in VASP, with core levels, a triplet's single point and Bader charges (217 atoms): 2,161 s on 16 vCPUs (AMD EPYC).", "r²SCAN single point in VASP, and its Bader charges in critic2 (216 atoms): 600 s on 16 vCPUs (AMD EPYC).", "r²SCAN single points without a core hole and with each, in VASP, from a semilocal warm-up, 4 runs (216 to 217 atoms): 929 to 2,692 s each on 16 vCPUs (AMD EPYC, Intel Xeon).", "HSE06 single point without a core hole, in VASP, from a semilocal warm-up, 4 runs (216 to 217 atoms): 1,399 to 2,720 s each on 16 vCPUs (AMD EPYC).", "HSE06 single point with a core hole, in VASP, from a semilocal warm-up, 6 runs (216 to 217 atoms): 1,311 to 4,096 s each on 16 vCPUs (AMD EPYC).", "PBEsol single points without a core hole and with each, in VASP, from a semilocal warm-up, 4 runs (216 to 217 atoms): 415 to 1,635 s each on 16 vCPUs (AMD EPYC, Intel Xeon).", "PBEsol single point without a core hole, in VASP, from a semilocal warm-up (216 atoms): 205 s on 16 vCPUs (AMD EPYC)."]}